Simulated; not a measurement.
{"material": "Pb in Ru", "family": "solutes and basal stacking faults in ruthenium and titanium", "design": {"metal": "Ru", "solute": "Pb"}, "subject": "A solute's effect on the basal stacking fault I₂ of an hcp metal", "method": "The DFT code: r²SCAN with PAW at 420 eV and Gaussian smearing of 0.2 eV, extrapolated to none. Periodic stacks of six basal layers of four atoms, with and without the intrinsic fault I₂, have their atoms relaxed in a fixed cell, on a mesh of 17×17×6 k-points in Ru and 15×15×6 in Ti. A solute's volume comes from the stress in a crystal of 96 atoms, which the learned potential PET-OMat (for Ru) or PET-MAD (for Ti) relaxes first. V, Cr, Mn, Fe and Co are given a starting spin. If that potential finds that a rattle lowers any stack with the solute, all four start from its rattled minima, on a coarser mesh.", "check_against_measurements": {"summary": "No measured slope was found for any hcp metal, so the checks are on others. Five solutes' slopes in Cu and Ag were off by 60% of their size, and the ratio between two pure fcc metals' faults by about 30%. A sixth slope, of Mg in Al (Kritzinger 1967), whose measured change is within its own error, was missed by 36 mJ/m² for each at.%. The one hcp metal with a measured fault, Co, came out with the wrong sign (−75 mJ/m², against 27, Korner 1983), and so isn't offered.", "properties": {"slope of the stacking-fault energy": {"bar": "unchecked", "least_change_taken_as_resolved": "20 mJ/m² per at.%"}}}, "limits": "All is at 0 K. The solute takes the place of a metal atom and lies at random, so it doesn't gather at the fault, and whether it would dissolve or precipitate isn't tested. Each solute has six images of itself two bond lengths away in its layer, with their spins parallel, and the slope is that between 0 and 4.2 at.%. A solute with spin starts from one state in each cell, and no lower one is sought.", "values": [{"property": "volume that one dissolved atom adds", "value": 8.37, "unit": "Å³"}, {"property": "stacking-fault energy of the pure metal", "value": 702.062, "unit": "mJ/m²"}, {"property": "slope of the stacking-fault energy", "value": -48.663, "unit": "mJ/m² per at.%"}], "report": "Ru is hcp here, with a = 2.704 Å, c = 4.262 Å and a bulk modulus of 339 GPa.\nIn the grain, Pb (in place of one Ru, 12 neighbours at 2.74–2.78 Å and the next at 3.78) changes the volume by +8.37 Å³, or +62% of one Ru atom's. The learned potential PET-OMat relaxed that cell, and r²SCAN relaxed it further.\nAt 0 K, the intrinsic stacking fault of pure Ru costs 702.1 mJ/m². With Pb as a quarter of the first, second or third layer from the fault, it costs 275.1, 488.2 or 734.6. Their mean, 499.3, stands for a random solution of 4.2 at.%, at that solution's own volume, so each at.% changes the fault's energy by -48.66 mJ/m².", "cells": [{"cell": "clean grain", "k_mesh": [5, 5, 5], "energy_eV": -565507.420461315, "stress_GPa": [[-0.1759, 0.0, -0.0], [0.0, -0.1759, -0.0], [-0.0, -0.0, -0.1115]], "total_site_moment_bohr_magnetons": 0.0, "start_made_by": "the ideal lattice", "start_angstrom": {"symbols": ["Ru", "Ru", "Ru", "Ru", "Ru", "Ru", "Ru", "Ru", "Ru", "Ru", "Ru", "Ru", "Ru", "Ru", "Ru", "Ru", "Ru", "Ru", "Ru", "Ru", "Ru", "Ru", "Ru", "Ru", "Ru", "Ru", "Ru", "Ru", "Ru", "Ru", "Ru", "Ru", "Ru", "Ru", "Ru", "Ru", "Ru", "Ru", "Ru", "Ru", "Ru", "Ru", "Ru", "Ru", "Ru", "Ru", "Ru", "Ru", "Ru", "Ru", "Ru", "Ru", "Ru", "Ru", "Ru", "Ru", "Ru", "Ru", "Ru", "Ru", "Ru", "Ru", "Ru", "Ru", "Ru", "Ru", "Ru", "Ru", "Ru", "Ru", "Ru", "Ru", "Ru", "Ru", "Ru", "Ru", "Ru", "Ru", "Ru", "Ru", "Ru", "Ru", "Ru", "Ru", "Ru", "Ru", "Ru", "Ru", "Ru", "Ru", "Ru", "Ru", "Ru", "Ru", "Ru", "Ru"], "cell": [[10.8148, 0.0, 0.0], [-5.4074, 9.365892, 0.0], [0.0, 0.0, 12.7848]], "positions": [[0.0, 0.0, 0.0], [0.0, 1.560982, 2.1308], [0.0, 0.0, 4.2616], [0.0, 1.560982, 6.3924], [0.0, 0.0, 8.5232], [0.0, 1.560982, 10.654], [-1.35185, 2.341473, 0.0], [-1.35185, 3.902455, 2.1308], [-1.35185, 2.341473, 4.2616], [-1.35185, 3.902455, 6.3924], [-1.35185, 2.341473, 8.5232], [-1.35185, 3.902455, 10.654], [-2.7037, 4.682946, 0.0], [-2.7037, 6.243928, 2.1308], [-2.7037, 4.682946, 4.2616], [-2.7037, 6.243928, 6.3924], [-2.7037, 4.682946, 8.5232], [-2.7037, 6.243928, 10.654], [-4.05555, 7.024419, 0.0], [-4.05555, 8.585401, 2.1308], [-4.05555, 7.024419, 4.2616], [-4.05555, 8.585401, 6.3924], [-4.05555, 7.024419, 8.5232], [-4.05555, 8.585401, 10.654], [2.7037, 0.0, 0.0], [2.7037, 1.560982, 2.1308], [2.7037, 0.0, 4.2616], [2.7037, 1.560982, 6.3924], [2.7037, 0.0, 8.5232], [2.7037, 1.560982, 10.654], [1.35185, 2.341473, 0.0], [1.35185, 3.902455, 2.1308], [1.35185, 2.341473, 4.2616], [1.35185, 3.902455, 6.3924], [1.35185, 2.341473, 8.5232], [1.35185, 3.902455, 10.654], [0.0, 4.682946, 0.0], [0.0, 6.243928, 2.1308], [0.0, 4.682946, 4.2616], [0.0, 6.243928, 6.3924], [0.0, 4.682946, 8.5232], [0.0, 6.243928, 10.654], [-1.35185, 7.024419, 0.0], [-1.35185, 8.585401, 2.1308], [-1.35185, 7.024419, 4.2616], [-1.35185, 8.585401, 6.3924], [-1.35185, 7.024419, 8.5232], [-1.35185, 8.585401, 10.654], [5.4074, 0.0, 0.0], [5.4074, 1.560982, 2.1308], [5.4074, 0.0, 4.2616], [5.4074, 1.560982, 6.3924], [5.4074, 0.0, 8.5232], [5.4074, 1.560982, 10.654], [4.05555, 2.341473, 0.0], [4.05555, 3.902455, 2.1308], [4.05555, 2.341473, 4.2616], [4.05555, 3.902455, 6.3924], [4.05555, 2.341473, 8.5232], [4.05555, 3.902455, 10.654], [2.7037, 4.682946, 0.0], [2.7037, 6.243928, 2.1308], [2.7037, 4.682946, 4.2616], [2.7037, 6.243928, 6.3924], [2.7037, 4.682946, 8.5232], [2.7037, 6.243928, 10.654], [1.35185, 7.024419, 0.0], [1.35185, 8.585401, 2.1308], [1.35185, 7.024419, 4.2616], [1.35185, 8.585401, 6.3924], [1.35185, 7.024419, 8.5232], [1.35185, 8.585401, 10.654], [8.1111, 0.0, 0.0], [8.1111, 1.560982, 2.1308], [8.1111, 0.0, 4.2616], [8.1111, 1.560982, 6.3924], [8.1111, 0.0, 8.5232], [8.1111, 1.560982, 10.654], [6.75925, 2.341473, 0.0], [6.75925, 3.902455, 2.1308], [6.75925, 2.341473, 4.2616], [6.75925, 3.902455, 6.3924], [6.75925, 2.341473, 8.5232], [6.75925, 3.902455, 10.654], [5.4074, 4.682946, 0.0], [5.4074, 6.243928, 2.1308], [5.4074, 4.682946, 4.2616], [5.4074, 6.243928, 6.3924], [5.4074, 4.682946, 8.5232], [5.4074, 6.243928, 10.654], [4.05555, 7.024419, 0.0], [4.05555, 8.585401, 2.1308], [4.05555, 7.024419, 4.2616], [4.05555, 8.585401, 6.3924], [4.05555, 7.024419, 8.5232], [4.05555, 8.585401, 10.654]]}, "relaxed_by_dft_angstrom": {"symbols": ["Ru", "Ru", "Ru", "Ru", "Ru", "Ru", "Ru", "Ru", "Ru", "Ru", "Ru", "Ru", "Ru", "Ru", "Ru", "Ru", "Ru", "Ru", "Ru", "Ru", "Ru", "Ru", "Ru", "Ru", "Ru", "Ru", "Ru", "Ru", "Ru", "Ru", "Ru", "Ru", "Ru", "Ru", "Ru", "Ru", "Ru", "Ru", "Ru", "Ru", "Ru", "Ru", "Ru", "Ru", "Ru", "Ru", "Ru", "Ru", "Ru", "Ru", "Ru", "Ru", "Ru", "Ru", "Ru", "Ru", "Ru", "Ru", "Ru", "Ru", "Ru", "Ru", "Ru", "Ru", "Ru", "Ru", "Ru", "Ru", "Ru", "Ru", "Ru", "Ru", "Ru", "Ru", "Ru", "Ru", "Ru", "Ru", "Ru", "Ru", "Ru", "Ru", "Ru", "Ru", "Ru", "Ru", "Ru", "Ru", "Ru", "Ru", "Ru", "Ru", "Ru", "Ru", "Ru", "Ru"], "cell": [[10.8148, 0.0, 0.0], [-5.4074, 9.365892, 0.0], [0.0, 0.0, 12.7848]], "positions": [[-0.0, -0.0, -0.0], [0.0, 1.560982, 2.1308], [-0.0, -0.0, 4.2616], [0.0, 1.560982, 6.3924], [-0.0, -0.0, 8.5232], [0.0, 1.560982, 10.654], [-1.35185, 2.341473, -0.0], [-1.35185, 3.902455, 2.1308], [-1.35185, 2.341473, 4.2616], [-1.35185, 3.902455, 6.3924], [-1.35185, 2.341473, 8.5232], [-1.35185, 3.902455, 10.654], [-2.7037, 4.682946, -0.0], [-2.7037, 6.243928, 2.1308], [-2.7037, 4.682946, 4.2616], [-2.7037, 6.243928, 6.3924], [-2.7037, 4.682946, 8.5232], [-2.7037, 6.243928, 10.654], [-4.05555, 7.024419, -0.0], [-4.05555, 8.585401, 2.1308], [-4.05555, 7.024419, 4.2616], [-4.05555, 8.585401, 6.3924], [-4.05555, 7.024419, 8.5232], [-4.05555, 8.585401, 10.654], [2.7037, -0.0, -0.0], [2.7037, 1.560982, 2.1308], [2.7037, -0.0, 4.2616], [2.7037, 1.560982, 6.3924], [2.7037, -0.0, 8.5232], [2.7037, 1.560982, 10.654], [1.35185, 2.341473, -0.0], [1.35185, 3.902455, 2.1308], [1.35185, 2.341473, 4.2616], [1.35185, 3.902455, 6.3924], [1.35185, 2.341473, 8.5232], [1.35185, 3.902455, 10.654], [-0.0, 4.682946, -0.0], [0.0, 6.243928, 2.1308], [-0.0, 4.682946, 4.2616], [0.0, 6.243928, 6.3924], [-0.0, 4.682946, 8.5232], [0.0, 6.243928, 10.654], [-1.35185, 7.024419, -0.0], [-1.35185, 8.585401, 2.1308], [-1.35185, 7.024419, 4.2616], [-1.35185, 8.585401, 6.3924], [-1.35185, 7.024419, 8.5232], [-1.35185, 8.585401, 10.654], [5.4074, -0.0, -0.0], [5.4074, 1.560982, 2.1308], [5.4074, -0.0, 4.2616], [5.4074, 1.560982, 6.3924], [5.4074, -0.0, 8.5232], [5.4074, 1.560982, 10.654], [4.05555, 2.341473, -0.0], [4.05555, 3.902455, 2.1308], [4.05555, 2.341473, 4.2616], [4.05555, 3.902455, 6.3924], [4.05555, 2.341473, 8.5232], [4.05555, 3.902455, 10.654], [2.7037, 4.682946, -0.0], [2.7037, 6.243928, 2.1308], [2.7037, 4.682946, 4.2616], [2.7037, 6.243928, 6.3924], [2.7037, 4.682946, 8.5232], [2.7037, 6.243928, 10.654], [1.35185, 7.024419, -0.0], [1.35185, 8.585401, 2.1308], [1.35185, 7.024419, 4.2616], [1.35185, 8.585401, 6.3924], [1.35185, 7.024419, 8.5232], [1.35185, 8.585401, 10.654], [8.1111, -0.0, -0.0], [8.1111, 1.560982, 2.1308], [8.1111, -0.0, 4.2616], [8.1111, 1.560982, 6.3924], [8.1111, -0.0, 8.5232], [8.1111, 1.560982, 10.654], [6.75925, 2.341473, -0.0], [6.75925, 3.902455, 2.1308], [6.75925, 2.341473, 4.2616], [6.75925, 3.902455, 6.3924], [6.75925, 2.341473, 8.5232], [6.75925, 3.902455, 10.654], [5.4074, 4.682946, -0.0], [5.4074, 6.243928, 2.1308], [5.4074, 4.682946, 4.2616], [5.4074, 6.243928, 6.3924], [5.4074, 4.682946, 8.5232], [5.4074, 6.243928, 10.654], [4.05555, 7.024419, -0.0], [4.05555, 8.585401, 2.1308], [4.05555, 7.024419, 4.2616], [4.05555, 8.585401, 6.3924], [4.05555, 7.024419, 8.5232], [4.05555, 8.585401, 10.654]]}}, {"cell": "grain with one Pb", "site": "in place of one Ru, 12 neighbours at 2.74–2.78 Å and the next at 3.78", "energy_from_the_grain_eV": 0.0, "k_mesh": [5, 5, 5], "energy_eV": -571535.214814994, "stress_GPa": [[-2.1286, -0.0, -0.0], [-0.0, -2.1286, -0.0], [-0.0, -0.0, -2.7775]], "total_site_moment_bohr_magnetons": 0.0, "start_made_by": "relaxation in the learned potential PET-OMat", "start_angstrom": {"symbols": ["Pb", "Ru", "Ru", "Ru", "Ru", "Ru", "Ru", "Ru", "Ru", "Ru", "Ru", "Ru", "Ru", "Ru", "Ru", "Ru", "Ru", "Ru", "Ru", "Ru", "Ru", "Ru", "Ru", "Ru", "Ru", "Ru", "Ru", "Ru", "Ru", "Ru", "Ru", "Ru", "Ru", "Ru", "Ru", "Ru", "Ru", "Ru", "Ru", "Ru", "Ru", "Ru", "Ru", "Ru", "Ru", "Ru", "Ru", "Ru", "Ru", "Ru", "Ru", "Ru", "Ru", "Ru", "Ru", "Ru", "Ru", "Ru", "Ru", "Ru", "Ru", "Ru", "Ru", "Ru", "Ru", "Ru", "Ru", "Ru", "Ru", "Ru", "Ru", "Ru", "Ru", "Ru", "Ru", "Ru", "Ru", "Ru", "Ru", "Ru", "Ru", "Ru", "Ru", "Ru", "Ru", "Ru", "Ru", "Ru", "Ru", "Ru", "Ru", "Ru", "Ru", "Ru", "Ru", "Ru"], "cell": [[10.8148, 0.0, 0.0], [-5.4074, 9.365892, 0.0], [0.0, 0.0, 12.7848]], "positions": [[0.000944, 0.003896, 0.004883], [0.000944, 1.613433, 2.217274], [0.000944, 0.003896, 4.265008], [0.000944, 1.563058, 6.397283], [0.000944, 0.003896, 8.529558], [0.000944, 1.613433, 10.577292], [-1.400367, 2.409235, 0.004883], [-1.353664, 3.910758, 2.149778], [-1.361063, 2.353059, 4.284603], [-1.350948, 3.911657, 6.397283], [-1.361063, 2.353059, 8.509963], [-1.353664, 3.910758, 10.644788], [-2.691856, 4.693136, 0.004883], [-2.700318, 6.243233, 2.149778], [-2.703523, 4.6864, 4.270995], [-2.698182, 6.245135, 6.397283], [-2.703523, 4.6864, 8.523571], [-2.700318, 6.243233, 10.644788], [-4.024027, 6.953548, 0.004883], [-4.012556, 8.56502, 2.217274], [-4.053025, 7.015675, 4.284603], [-4.056182, 8.590208, 6.397283], [-4.053025, 7.015675, 8.509963], [-4.012556, 8.56502, 10.577292], [2.784684, 0.014798, 0.004883], [2.703868, 1.56443, 2.142502], [2.716382, 0.008848, 4.284603], [2.707097, 1.566295, 6.397283], [2.716382, 0.008848, 8.509963], [2.703868, 1.56443, 10.652064], [1.402255, 2.409235, 0.004883], [1.355552, 3.910758, 2.149778], [1.362951, 2.353059, 4.284603], [1.352836, 3.911657, 6.397283], [1.362951, 2.353059, 8.509963], [1.355552, 3.910758, 10.644788], [0.000944, 4.680163, 0.004883], [0.000944, 6.247824, 2.135957], [0.000944, 4.691388, 4.268894], [0.000944, 6.247824, 6.397283], [0.000944, 4.691388, 8.525672], [0.000944, 6.247824, 10.658609], [-1.356691, 7.031655, 0.004883], [-1.345711, 8.589482, 2.149778], [-1.34697, 7.026043, 4.268894], [-1.34629, 8.586681, 6.397283], [-1.34697, 7.026043, 8.525672], [-1.345711, 8.589482, 10.644788], [5.408344, -0.00869, 0.004883], [5.408344, 1.566024, 2.140448], [5.408344, 0.004782, 4.270995], [5.408344, 1.567668, 6.397283], [5.408344, 0.004782, 8.523571], [5.408344, 1.566024, 10.654118], [4.055855, 2.345001, 0.004883], [4.057486, 3.905779, 2.140448], [4.055618, 2.344864, 4.267697], [4.05891, 3.904957, 6.397283], [4.055618, 2.344864, 8.526869], [4.057486, 3.905779, 10.654118], [2.693744, 4.693136, 0.004883], [2.702206, 6.243233, 2.149778], [2.705411, 4.6864, 4.270995], [2.70007, 6.245135, 6.397283], [2.705411, 4.6864, 8.523571], [2.702206, 6.243233, 10.644788], [1.358579, 7.031655, 0.004883], [1.347599, 8.589482, 2.149778], [1.348858, 7.026043, 4.268894], [1.348178, 8.586681, 6.397283], [1.348858, 7.026043, 8.525672], [1.347599, 8.589482, 10.644788], [8.032004, 0.014798, 0.004883], [8.11282, 1.56443, 2.142502], [8.100306, 0.008848, 4.284603], [8.109591, 1.566295, 6.397283], [8.100306, 0.008848, 8.509963], [8.11282, 1.56443, 10.652064], [6.760833, 2.345001, 0.004883], [6.759202, 3.905779, 2.140448], [6.76107, 2.344864, 4.267697], [6.757778, 3.904957, 6.397283], [6.76107, 2.344864, 8.526869], [6.759202, 3.905779, 10.654118], [5.408344, 4.68758, 0.004883], [5.408344, 6.248721, 2.142502], [5.408344, 4.687854, 4.267697], [5.408344, 6.244992, 6.397283], [5.408344, 4.687854, 8.526869], [5.408344, 6.248721, 10.652064], [4.025915, 6.953548, 0.004883], [4.014444, 8.56502, 2.217274], [4.054913, 7.015675, 4.284603], [4.05807, 8.590208, 6.397283], [4.054913, 7.015675, 8.509963], [4.014444, 8.56502, 10.577292]]}, "relaxed_by_dft_angstrom": {"symbols": ["Pb", "Ru", "Ru", "Ru", "Ru", "Ru", "Ru", "Ru", "Ru", "Ru", "Ru", "Ru", "Ru", "Ru", "Ru", "Ru", "Ru", "Ru", "Ru", "Ru", "Ru", "Ru", "Ru", "Ru", "Ru", "Ru", "Ru", "Ru", "Ru", "Ru", "Ru", "Ru", "Ru", "Ru", "Ru", "Ru", "Ru", "Ru", "Ru", "Ru", "Ru", "Ru", "Ru", "Ru", "Ru", "Ru", "Ru", "Ru", "Ru", "Ru", "Ru", "Ru", "Ru", "Ru", "Ru", "Ru", "Ru", "Ru", "Ru", "Ru", "Ru", "Ru", "Ru", "Ru", "Ru", "Ru", "Ru", "Ru", "Ru", "Ru", "Ru", "Ru", "Ru", "Ru", "Ru", "Ru", "Ru", "Ru", "Ru", "Ru", "Ru", "Ru", "Ru", "Ru", "Ru", "Ru", "Ru", "Ru", "Ru", "Ru", "Ru", "Ru", "Ru", "Ru", "Ru", "Ru"], "cell": [[10.8148, 0.0, 0.0], [-5.4074, 9.365892, 0.0], [0.0, 0.0, 12.7848]], "positions": [[0.000944, 0.003896, 0.004883], [0.000944, 1.612497, 2.221253], [0.000944, 0.003896, 4.273163], [0.000944, 1.567282, 6.397283], [0.000944, 0.003896, 8.521403], [0.000944, 1.612497, 10.573313], [-1.397023, 2.408885, 0.004883], [-1.354573, 3.908924, 2.148558], [-1.363162, 2.354857, 4.282979], [-1.352511, 3.911333, 6.397283], [-1.363162, 2.354857, 8.511587], [-1.354573, 3.908924, 10.646008], [-2.694507, 4.691605, 0.004883], [-2.702362, 6.243363, 2.148558], [-2.704055, 4.686093, 4.271392], [-2.699245, 6.243944, 6.397283], [-2.704055, 4.686093, 8.523174], [-2.702362, 6.243363, 10.646008], [-4.022658, 6.95662, 0.004883], [-4.013367, 8.565488, 2.221253], [-4.052518, 7.012957, 4.282979], [-4.052525, 8.588096, 6.397283], [-4.052518, 7.012957, 8.511587], [-4.013367, 8.565488, 10.573313], [2.782708, 0.012077, 0.004883], [2.704105, 1.564568, 2.141049], [2.718989, 0.009767, 4.282979], [2.707385, 1.566461, 6.397283], [2.718989, 0.009767, 8.511587], [2.704105, 1.564568, 10.653517], [1.398911, 2.408885, 0.004883], [1.356461, 3.908924, 2.148558], [1.36505, 2.354857, 4.282979], [1.354399, 3.911333, 6.397283], [1.36505, 2.354857, 8.511587], [1.356461, 3.908924, 10.646008], [0.000944, 4.675733, 0.004883], [0.000944, 6.247824, 2.134386], [0.000944, 4.689444, 4.26499], [0.000944, 6.247824, 6.397283], [0.000944, 4.689444, 8.529576], [0.000944, 6.247824, 10.66018], [-1.360527, 7.03387, 0.004883], [-1.346845, 8.591187, 2.148558], [-1.348653, 7.027015, 4.26499], [-1.34579, 8.588197, 6.397283], [-1.348653, 7.027015, 8.529576], [-1.346845, 8.591187, 10.646008], [5.408344, -0.005629, 0.004883], [5.408344, 1.564873, 2.138327], [5.408344, 0.005396, 4.271392], [5.408344, 1.567579, 6.397283], [5.408344, 0.005396, 8.523174], [5.408344, 1.564873, 10.656239], [4.051545, 2.342512, 0.004883], [4.056489, 3.906354, 2.138327], [4.054107, 2.343991, 4.26467], [4.058833, 3.905001, 6.397283], [4.054107, 2.343991, 8.529896], [4.056489, 3.906354, 10.656239], [2.696395, 4.691605, 0.004883], [2.70425, 6.243363, 2.148558], [2.705943, 4.686093, 4.271392], [2.701133, 6.243944, 6.397283], [2.705943, 4.686093, 8.523174], [2.70425, 6.243363, 10.646008], [1.362415, 7.03387, 0.004883], [1.348733, 8.591187, 2.148558], [1.350541, 7.027015, 4.26499], [1.347678, 8.588197, 6.397283], [1.350541, 7.027015, 8.529576], [1.348733, 8.591187, 10.646008], [8.03398, 0.012077, 0.004883], [8.112583, 1.564568, 2.141049], [8.097699, 0.009767, 4.282979], [8.109303, 1.566461, 6.397283], [8.097699, 0.009767, 8.511587], [8.112583, 1.564568, 10.653517], [6.765143, 2.342512, 0.004883], [6.760199, 3.906354, 2.138327], [6.762581, 2.343991, 4.26467], [6.757855, 3.905001, 6.397283], [6.762581, 2.343991, 8.529896], [6.760199, 3.906354, 10.656239], [5.408344, 4.692557, 0.004883], [5.408344, 6.248446, 2.141049], [5.408344, 4.689599, 4.26467], [5.408344, 6.24466, 6.397283], [5.408344, 4.689599, 8.529896], [5.408344, 6.248446, 10.653517], [4.024546, 6.95662, 0.004883], [4.015255, 8.565488, 2.221253], [4.054406, 7.012957, 4.282979], [4.054413, 8.588096, 6.397283], [4.054406, 7.012957, 8.511587], [4.015255, 8.565488, 10.573313]]}}, {"cell": "close-packed stack, pure, with no fault", "k_mesh": [17, 17, 6], "energy_eV": -141376.86864928063, "stress_GPa": [[-0.0061, -0.0, -0.0], [-0.0, -0.0061, 0.0], [-0.0, 0.0, -0.0593]], "total_site_moment_bohr_magnetons": 0.0, "start_made_by": "the ideal lattice", "start_angstrom": {"symbols": ["Ru", "Ru", "Ru", "Ru", "Ru", "Ru", "Ru", "Ru", "Ru", "Ru", "Ru", "Ru", "Ru", "Ru", "Ru", "Ru", "Ru", "Ru", "Ru", "Ru", "Ru", "Ru", "Ru", "Ru"], "cell": [[5.408, 0.0, 0.0], [2.704, 4.683465, 0.0], [0.0, 0.0, 12.786]], "positions": [[0.0, 0.0, 0.0], [6.76, 3.902888, 2.131], [1.352, 2.341733, 0.0], [5.408, 1.561155, 2.131], [2.704, 0.0, 0.0], [4.056, 3.902888, 2.131], [4.056, 2.341733, 0.0], [2.704, 1.561155, 2.131], [0.0, 0.0, 4.262], [6.76, 3.902888, 6.393], [1.352, 2.341733, 4.262], [5.408, 1.561155, 6.393], [2.704, 0.0, 4.262], [4.056, 3.902888, 6.393], [4.056, 2.341733, 4.262], [2.704, 1.561155, 6.393], [0.0, 0.0, 8.524], [6.76, 3.902888, 10.655], [1.352, 2.341733, 8.524], [5.408, 1.561155, 10.655], [2.704, 0.0, 8.524], [4.056, 3.902888, 10.655], [4.056, 2.341733, 8.524], [2.704, 1.561155, 10.655]]}, "relaxed_by_dft_angstrom": {"symbols": ["Ru", "Ru", "Ru", "Ru", "Ru", "Ru", "Ru", "Ru", "Ru", "Ru", "Ru", "Ru", "Ru", "Ru", "Ru", "Ru", "Ru", "Ru", "Ru", "Ru", "Ru", "Ru", "Ru", "Ru"], "cell": [[5.408, 0.0, 0.0], [2.704, 4.683465, 0.0], [0.0, 0.0, 12.786]], "positions": [[-0.0, 0.0, -0.0], [6.76, 3.902888, 2.131], [1.352, 2.341733, -0.0], [5.408, 1.561155, 2.131], [2.704, 0.0, -0.0], [4.056, 3.902888, 2.131], [4.056, 2.341733, -0.0], [2.704, 1.561155, 2.131], [-0.0, 0.0, 4.262], [6.76, 3.902888, 6.393], [1.352, 2.341733, 4.262], [5.408, 1.561155, 6.393], [2.704, 0.0, 4.262], [4.056, 3.902888, 6.393], [4.056, 2.341733, 4.262], [2.704, 1.561155, 6.393], [-0.0, 0.0, 8.524], [6.76, 3.902888, 10.655], [1.352, 2.341733, 8.524], [5.408, 1.561155, 10.655], [2.704, 0.0, 8.524], [4.056, 3.902888, 10.655], [4.056, 2.341733, 8.524], [2.704, 1.561155, 10.655]]}}, {"cell": "close-packed stack, pure, with a fault", "k_mesh": [17, 17, 6], "energy_eV": -141375.7587891387, "stress_GPa": [[0.8181, -0.0008, 0.0001], [-0.0008, 0.8171, -0.0001], [0.0001, -0.0001, -4.6224]], "total_site_moment_bohr_magnetons": 0.0, "start_made_by": "the ideal lattice", "start_angstrom": {"symbols": ["Ru", "Ru", "Ru", "Ru", "Ru", "Ru", "Ru", "Ru", "Ru", "Ru", "Ru", "Ru", "Ru", "Ru", "Ru", "Ru", "Ru", "Ru", "Ru", "Ru", "Ru", "Ru", "Ru", "Ru"], "cell": [[5.408, 0.0, 0.0], [2.704, 4.683465, 0.0], [-1.352, 0.780578, 12.786]], "positions": [[0.0, 0.0, 0.0], [6.76, 3.902888, 2.131], [1.352, 2.341733, 0.0], [5.408, 1.561155, 2.131], [2.704, 0.0, 0.0], [4.056, 3.902888, 2.131], [4.056, 2.341733, 0.0], [2.704, 1.561155, 2.131], [2.704, 4.683465, 4.262], [1.352, 3.902888, 6.393], [1.352, 2.341733, 4.262], [0.0, 1.561155, 6.393], [5.408, 4.683465, 4.262], [4.056, 3.902888, 6.393], [4.056, 2.341733, 4.262], [2.704, 1.561155, 6.393], [2.704, 4.683465, 8.524], [1.352, 3.902888, 10.655], [1.352, 2.341733, 8.524], [0.0, 1.561155, 10.655], [5.408, 4.683465, 8.524], [4.056, 3.902888, 10.655], [4.056, 2.341733, 8.524], [2.704, 1.561155, 10.655]]}, "relaxed_by_dft_angstrom": {"symbols": ["Ru", "Ru", "Ru", "Ru", "Ru", "Ru", "Ru", "Ru", "Ru", "Ru", "Ru", "Ru", "Ru", "Ru", "Ru", "Ru", "Ru", "Ru", "Ru", "Ru", "Ru", "Ru", "Ru", "Ru"], "cell": [[5.408, 0.0, 0.0], [2.704, 4.683465, 0.0], [-1.352, 0.780578, 12.786]], "positions": [[3.4e-05, -2e-05, 0.042559], [6.760016, 3.902878, 2.158645], [1.352034, 2.341713, 0.042559], [5.408016, 1.561146, 2.158645], [2.704034, -2e-05, 0.042559], [4.056016, 3.902878, 2.158645], [4.056034, 2.341713, 0.042559], [2.704016, 1.561146, 2.158645], [2.704011, 4.683459, 4.260442], [1.351989, 3.902894, 6.394558], [1.352011, 2.341726, 4.260442], [-1.1e-05, 1.561162, 6.394558], [5.408011, 4.683459, 4.260442], [4.055989, 3.902894, 6.394558], [4.056011, 2.341726, 4.260442], [2.703989, 1.561162, 6.394558], [2.703984, 4.683475, 8.496355], [1.351966, 3.902908, 10.612441], [1.351984, 2.341742, 8.496355], [-3.4e-05, 1.561175, 10.612441], [5.407984, 4.683475, 8.496355], [4.055966, 3.902908, 10.612441], [4.055984, 2.341742, 8.496355], [2.703966, 1.561175, 10.612441]]}}, {"cell": "close-packed stack, one Pb, with no fault", "k_mesh": [17, 17, 6], "energy_eV": -147404.29481056196, "stress_GPa": [[0.361, -0.0, -0.0], [-0.0, 0.361, -0.0], [-0.0, -0.0, -1.5653]], "total_site_moment_bohr_magnetons": 0.0, "start_made_by": "the ideal lattice", "start_angstrom": {"symbols": ["Pb", "Ru", "Ru", "Ru", "Ru", "Ru", "Ru", "Ru", "Ru", "Ru", "Ru", "Ru", "Ru", "Ru", "Ru", "Ru", "Ru", "Ru", "Ru", "Ru", "Ru", "Ru", "Ru", "Ru"], "cell": [[5.454, 0.0, 0.0], [2.727, 4.723303, 0.0], [0.0, 0.0, 12.894]], "positions": [[0.0, 0.0, 0.0], [6.8175, 3.936085, 2.149], [1.3635, 2.361651, 0.0], [5.454, 1.574434, 2.149], [2.727, 0.0, 0.0], [4.0905, 3.936085, 2.149], [4.0905, 2.361651, 0.0], [2.727, 1.574434, 2.149], [0.0, 0.0, 4.298], [6.8175, 3.936085, 6.447], [1.3635, 2.361651, 4.298], [5.454, 1.574434, 6.447], [2.727, 0.0, 4.298], [4.0905, 3.936085, 6.447], [4.0905, 2.361651, 4.298], [2.727, 1.574434, 6.447], [0.0, 0.0, 8.596], [6.8175, 3.936085, 10.745], [1.3635, 2.361651, 8.596], [5.454, 1.574434, 10.745], [2.727, 0.0, 8.596], [4.0905, 3.936085, 10.745], [4.0905, 2.361651, 8.596], [2.727, 1.574434, 10.745]]}, "relaxed_by_dft_angstrom": {"symbols": ["Pb", "Ru", "Ru", "Ru", "Ru", "Ru", "Ru", "Ru", "Ru", "Ru", "Ru", "Ru", "Ru", "Ru", "Ru", "Ru", "Ru", "Ru", "Ru", "Ru", "Ru", "Ru", "Ru", "Ru"], "cell": [[5.454, 0.0, 0.0], [2.727, 4.723303, 0.0], [0.0, 0.0, 12.894]], "positions": [[-0.0, -0.0, -0.0], [6.784658, 3.917124, 2.258302], [1.376174, 2.354334, -0.0], [5.454, 1.612356, 2.258302], [2.727, 0.014634, -0.0], [4.123342, 3.917124, 2.258302], [4.077826, 2.354334, -0.0], [2.727, 1.574434, 2.153379], [-0.0, -0.0, 4.321235], [6.819194, 3.937063, 6.447], [1.37944, 2.352448, 4.330024], [5.454, 1.572478, 6.447], [2.727, 0.018406, 4.330024], [4.088806, 3.937063, 6.447], [4.07456, 2.352448, 4.330024], [2.727, 1.574434, 6.447], [-0.0, -0.0, 8.572765], [6.784658, 3.917124, 10.635698], [1.37944, 2.352448, 8.563976], [5.454, 1.612356, 10.635698], [2.727, 0.018406, 8.563976], [4.123342, 3.917124, 10.635698], [4.07456, 2.352448, 8.563976], [2.727, 1.574434, 10.740621]]}}, {"cell": "close-packed stack, one Pb in layer 1 from a fault", "k_mesh": [17, 17, 6], "energy_eV": -147403.8524526216, "stress_GPa": [[0.6202, -0.0143, -0.0007], [-0.0143, 0.6038, 0.0004], [-0.0007, 0.0004, -4.4868]], "total_site_moment_bohr_magnetons": 0.0, "start_made_by": "the ideal lattice", "start_angstrom": {"symbols": ["Pb", "Ru", "Ru", "Ru", "Ru", "Ru", "Ru", "Ru", "Ru", "Ru", "Ru", "Ru", "Ru", "Ru", "Ru", "Ru", "Ru", "Ru", "Ru", "Ru", "Ru", "Ru", "Ru", "Ru"], "cell": [[5.454, 0.0, 0.0], [2.727, 4.723303, 0.0], [-1.3635, 0.787217, 12.894]], "positions": [[0.0, 0.0, 0.0], [6.8175, 3.936085, 2.149], [1.3635, 2.361651, 0.0], [5.454, 1.574434, 2.149], [2.727, 0.0, 0.0], [4.0905, 3.936085, 2.149], [4.0905, 2.361651, 0.0], [2.727, 1.574434, 2.149], [2.727, 4.723303, 4.298], [1.3635, 3.936085, 6.447], [1.3635, 2.361651, 4.298], [-0.0, 1.574434, 6.447], [5.454, 4.723303, 4.298], [4.0905, 3.936085, 6.447], [4.0905, 2.361651, 4.298], [2.727, 1.574434, 6.447], [2.727, 4.723303, 8.596], [1.3635, 3.936085, 10.745], [1.3635, 2.361651, 8.596], [-0.0, 1.574434, 10.745], [5.454, 4.723303, 8.596], [4.0905, 3.936085, 10.745], [4.0905, 2.361651, 8.596], [2.727, 1.574434, 10.745]]}, "relaxed_by_dft_angstrom": {"symbols": ["Pb", "Ru", "Ru", "Ru", "Ru", "Ru", "Ru", "Ru", "Ru", "Ru", "Ru", "Ru", "Ru", "Ru", "Ru", "Ru", "Ru", "Ru", "Ru", "Ru", "Ru", "Ru", "Ru", "Ru"], "cell": [[5.454, 0.0, 0.0], [2.727, 4.723303, 0.0], [-1.3635, 0.787217, 12.894]], "positions": [[5.8e-05, -3.4e-05, -0.043647], [6.802415, 3.928356, 2.26821], [1.343327, 2.373298, 0.055389], [5.453151, 1.591363, 2.26821], [2.726993, -0.024831, 0.052935], [4.105638, 3.927345, 2.269908], [4.112, 2.374073, 0.052935], [2.728251, 1.573712, 2.173962], [2.728317, 4.722542, 4.326076], [1.363499, 3.941976, 6.449728], [1.372861, 2.356247, 4.337406], [-0.005102, 1.571489, 6.449728], [5.452653, 4.733381, 4.327982], [4.091411, 3.935559, 6.461859], [4.081099, 2.357779, 4.327982], [2.732785, 1.571094, 6.427104], [2.731825, 4.720517, 8.538654], [1.359632, 3.854237, 10.610357], [1.363348, 2.361739, 8.544263], [0.068949, 1.618708, 10.610357], [5.449306, 4.722843, 8.551137], [4.096605, 3.932561, 10.721098], [4.088551, 2.365946, 8.551137], [2.654427, 1.616334, 10.607233]]}}, {"cell": "close-packed stack, one Pb in layer 2 from a fault", "k_mesh": [17, 17, 6], "energy_eV": -147403.50992421736, "stress_GPa": [[0.8928, -0.0988, -0.0794], [-0.0988, 0.7787, 0.0459], [-0.0794, 0.0459, -5.2232]], "total_site_moment_bohr_magnetons": 0.0, "start_made_by": "the ideal lattice", "start_angstrom": {"symbols": ["Ru", "Pb", "Ru", "Ru", "Ru", "Ru", "Ru", "Ru", "Ru", "Ru", "Ru", "Ru", "Ru", "Ru", "Ru", "Ru", "Ru", "Ru", "Ru", "Ru", "Ru", "Ru", "Ru", "Ru"], "cell": [[5.454, 0.0, 0.0], [2.727, 4.723303, 0.0], [-1.3635, 0.787217, 12.894]], "positions": [[0.0, 0.0, 0.0], [6.8175, 3.936085, 2.149], [1.3635, 2.361651, 0.0], [5.454, 1.574434, 2.149], [2.727, 0.0, 0.0], [4.0905, 3.936085, 2.149], [4.0905, 2.361651, 0.0], [2.727, 1.574434, 2.149], [2.727, 4.723303, 4.298], [1.3635, 3.936085, 6.447], [1.3635, 2.361651, 4.298], [-0.0, 1.574434, 6.447], [5.454, 4.723303, 4.298], [4.0905, 3.936085, 6.447], [4.0905, 2.361651, 4.298], [2.727, 1.574434, 6.447], [2.727, 4.723303, 8.596], [1.3635, 3.936085, 10.745], [1.3635, 2.361651, 8.596], [-0.0, 1.574434, 10.745], [5.454, 4.723303, 8.596], [4.0905, 3.936085, 10.745], [4.0905, 2.361651, 8.596], [2.727, 1.574434, 10.745]]}, "relaxed_by_dft_angstrom": {"symbols": ["Ru", "Pb", "Ru", "Ru", "Ru", "Ru", "Ru", "Ru", "Ru", "Ru", "Ru", "Ru", "Ru", "Ru", "Ru", "Ru", "Ru", "Ru", "Ru", "Ru", "Ru", "Ru", "Ru", "Ru"], "cell": [[5.454, 0.0, 0.0], [2.727, 4.723303, 0.0], [-1.3635, 0.787217, 12.894]], "positions": [[0.069465, 0.051096, -0.081828], [6.818587, 3.935458, 2.130425], [1.353981, 2.275945, -0.081828], [5.436245, 1.584685, 2.183913], [2.648567, 0.045283, -0.080168], [4.091453, 3.914098, 2.184912], [4.096134, 2.358398, 0.056185], [2.746518, 1.584603, 2.184912], [2.756855, 4.739669, 4.398769], [1.36576, 3.93478, 6.449311], [1.364253, 2.327613, 4.398769], [-0.012511, 1.581657, 6.487484], [5.42753, 4.738585, 4.406205], [4.09275, 3.919864, 6.478552], [4.093245, 2.360066, 4.320956], [2.742173, 1.580596, 6.478552], [2.724223, 4.716915, 8.557463], [1.335541, 3.952227, 10.671255], [1.367643, 2.36725, 8.557463], [0.010172, 1.568561, 10.723941], [5.454647, 4.722929, 8.574592], [4.116535, 3.962551, 10.695233], [4.085135, 2.364749, 8.5497], [2.717098, 1.538654, 10.695233]]}}, {"cell": "close-packed stack, one Pb in layer 3 from a fault", "k_mesh": [17, 17, 6], "energy_eV": -147403.1136364125, "stress_GPa": [[1.1694, 0.0061, 0.0672], [0.0061, 1.1764, -0.0388], [0.0672, -0.0388, -6.176]], "total_site_moment_bohr_magnetons": 0.0, "start_made_by": "the ideal lattice", "start_angstrom": {"symbols": ["Ru", "Ru", "Ru", "Ru", "Ru", "Ru", "Ru", "Ru", "Pb", "Ru", "Ru", "Ru", "Ru", "Ru", "Ru", "Ru", "Ru", "Ru", "Ru", "Ru", "Ru", "Ru", "Ru", "Ru"], "cell": [[5.454, 0.0, 0.0], [2.727, 4.723303, 0.0], [-1.3635, 0.787217, 12.894]], "positions": [[0.0, 0.0, 0.0], [6.8175, 3.936085, 2.149], [1.3635, 2.361651, 0.0], [5.454, 1.574434, 2.149], [2.727, 0.0, 0.0], [4.0905, 3.936085, 2.149], [4.0905, 2.361651, 0.0], [2.727, 1.574434, 2.149], [2.727, 4.723303, 4.298], [1.3635, 3.936085, 6.447], [1.3635, 2.361651, 4.298], [-0.0, 1.574434, 6.447], [5.454, 4.723303, 4.298], [4.0905, 3.936085, 6.447], [4.0905, 2.361651, 4.298], [2.727, 1.574434, 6.447], [2.727, 4.723303, 8.596], [1.3635, 3.936085, 10.745], [1.3635, 2.361651, 8.596], [-0.0, 1.574434, 10.745], [5.454, 4.723303, 8.596], [4.0905, 3.936085, 10.745], [4.0905, 2.361651, 8.596], [2.727, 1.574434, 10.745]]}, "relaxed_by_dft_angstrom": {"symbols": ["Ru", "Ru", "Ru", "Ru", "Ru", "Ru", "Ru", "Ru", "Pb", "Ru", "Ru", "Ru", "Ru", "Ru", "Ru", "Ru", "Ru", "Ru", "Ru", "Ru", "Ru", "Ru", "Ru", "Ru"], "cell": [[5.454, 0.0, 0.0], [2.727, 4.723303, 0.0], [-1.3635, 0.787217, 12.894]], "positions": [[0.014404, -0.008317, 0.035361], [6.793729, 3.924318, 2.077799], [1.347034, 2.371158, 0.003311], [5.452306, 1.600904, 2.077799], [2.712519, -0.02234, 0.007284], [4.115215, 3.921816, 2.079833], [4.102606, 2.385362, 0.007284], [2.72757, 1.574105, 2.170046], [2.726277, 4.72372, 4.322199], [1.32892, 3.918167, 6.55318], [1.375605, 2.354662, 4.288251], [-0.001772, 1.613341, 6.55318], [5.453352, 4.738147, 4.289291], [4.124537, 3.916434, 6.556061], [4.07732, 2.35479, 4.289291], [2.727956, 1.573882, 6.452229], [2.72577, 4.724013, 8.58931], [1.346734, 3.899334, 10.698416], [1.380257, 2.351976, 8.597425], [0.023445, 1.607329, 10.698416], [5.456077, 4.742383, 8.598313], [4.111451, 3.923989, 10.712532], [4.075014, 2.350312, 8.598313], [2.705673, 1.586747, 10.684879]]}}], "run_times": ["r²SCAN lattice constants in the DFT code (2 atoms): 54 s on 16 vCPUs (Intel Xeon).", "r²SCAN equation of state in the DFT code (2 atoms): 19 s on 16 vCPUs (AMD EPYC).", "vibrations with the learned potential PET-OMat (96 atoms): 56 s on 16 vCPUs (AMD EPYC).", "search for sites, and vibrations, with the learned potential PET-OMat (96 atoms): 67 s on 16 vCPUs (Intel Xeon).", "r²SCAN relaxation, 4 runs (24 to 96 atoms): 39 to 227 s each on 16 vCPUs (AMD EPYC, Intel Xeon).", "r²SCAN relaxation, 4 runs (24 atoms): 171 to 912 s each on 60 vCPUs (AMD EPYC).", "search for states of lower symmetry with the learned potential PET-OMat (24 atoms): 18 s on 16 vCPUs (AMD EPYC)."]}